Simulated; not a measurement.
{"formula": "Na2Ga2GeS6", "space_group": "Fdd2", "property": "relaxed structure and ground state", "method": {"name": "BLYP", "program": "dft", "in_general": "The crystal is relaxed with density functional theory in a plane-wave PAW code, using BLYP, a GGA functional, with spin. DFT starts from a learned potential's guess (PET-MAD or PET-OMat) where that lies near the starting structure, and from the starting structure too where the guess goes far. A few collinear magnetic orders are tried wherever a moment survives, and the relaxation keeps the starting symmetry unless such an order lowers it. All this is at 0 K, for perfectly ordered crystals, without zero-point energy, spin–orbit coupling, a Hubbard U or long-range dispersion forces."}, "structure": {"cell": {"a": 12.814, "b": 23.679, "c": 7.579}, "sites": [["Na", "16b", 0.0832, 0.2069, 0], ["Ga", "16b", 0.1058, 0.1181, 0.541], ["Ge", "8a", 0, 0, 0.2605], ["S", "16b", 0.056, 0.4279, 0.5892], ["S", "16b", 0.07, 0.3641, 0.07], ["S", "16b", 0.111, 0.2764, 0.6809]], "relaxed_in": "BLYP", "starting_structure": "a measured one from the Crystallography Open Database", "before_relaxation": {"space_group": "Fdd2", "cell": {"a": 12.405, "b": 22.73, "c": 7.274}, "sites": [["Na", "16b", 0.0814, 0.2052, 0], ["Ga", "16b", 0.1151, 0.1153, 0.5307], ["Ge", "8a", 0, 0, 0.259], ["S", "16b", 0.0478, 0.4241, 0.5792], ["S", "16b", 0.0608, 0.3635, 0.0667], ["S", "16b", 0.1069, 0.2725, 0.6837]]}}, "values": {"volume_Å3_per_atom": 26.13, "density_g_per_cm3": 2.6, "formation_energy_eV_per_atom": -0.86, "band_gap_eV": 2.23, "least_direct_gap_eV": 2.23, "magnetic_order": "none"}, "measured": ["Measured at an unlisted temperature: a = 12.405 Å, b = 22.730 Å and c = 7.274 Å (Yohannan and Vidyasagar, Journal of Solid State Chemistry, 2016; COD 1561497). The relaxed volume is 12.1% larger. In the measured cell, the relaxed fractional coordinates put every atom within 0.15 Å of its measured place."], "notes_on_the_results": {"notes": ["Relaxed Na₂Ga₂GeS₆: space group Fdd2, 22 atoms in the primitive cell, 26.13 Å³ per atom, 2.60 g/cm³", "Neighbours: Na has 4 S (2 at 2.87, 1 at 2.95 and 1 at 3.02 Å) [NaS₄, with angles of 89 to 140°]. Ga has 4 S at 2.30 to 2.37 Å [GaS₄ tetrahedron, angles 102 to 115°]. Ge has 4 S (2 at 2.26 and 2 at 2.29 Å) [GeS₄ tetrahedron]. S1 has 1 Ge at 2.26 Å, 1 Ga at 2.37 Å (Ge–S–Ga 103°) and 1 Na at 3.02 Å. S2 has 2 Ga at 2.30 and 2.32 Å (108° apart) and 1 Na at 2.87 Å. S3 has 1 Ge at 2.29 Å, 1 Ga at 2.36 Å (Ge–S–Ga 108°) and 2 Na at 2.87 and 2.95 Å. The shortest Ga–Ge distance is 3.64 Å and Ga–Ga 3.74 Å.", "Formation energy: −0.860 eV per atom, from bcc Na (space group Im-3m), α-Ga (space group Cmce), Ge (space group Fd-3m) and orthorhombic S₈ (space group Fddd).", "Magnetism: no moments survive from a start with parallel spins.", "Band gap (BLYP): 2.23 eV, direct, at Γ."]}, "run_times": {"this_calculation": ["BLYP single point, 2 runs (22 atoms): 21 s (21 k-points, spin-polarised) and 24 s (75 k-points) on 4 vCPUs (AMD EPYC).", "BLYP relaxation (22 atoms, 21 k-points, 7 steps): 28 s on 4 vCPUs (AMD EPYC).", "BLYP single point with band energies, 2 runs (22 atoms, 15 k-points): 13 s (bands at 4 k-points) and 19 s (bands at 27 k-points) on 4 vCPUs (AMD EPYC).", "Together these used 7.0 vCPU-minutes."]}}